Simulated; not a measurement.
{"formula": "Cu2O2F", "space_group": "C2/c", "property": "altermagnetism and spin splitting", "method": {"name": "r²SCAN", "program": "dft", "known_error": "Its classing of a given order agreed with a second analysis for all 137 antiferromagnets in our tests, so it is as sure as the calculated order and structure."}, "notes": ["These values belong to the calculated collinear order, which may well not be the real one, and another order would have others.", "In the calculated order, spins are opposed in all of the Cu–Cu pairs at 2.81 Å and in none at 2.88 Å. The real crystal's pattern can be another.", "The remaining notes are on the crystal's structure and ground state.", "Without a U, r²SCAN can turn an insulating oxide or halide with moments into a metal.", "r²SCAN can give a metal moments that are too large, or that the real one lacks, and can choose the wrong order."], "caution": "Some of these results are doubtful; see the notes after them.", "structure": {"cell": {"a": 9.652, "b": 4.649, "c": 6.629, "beta": 132.15}, "sites": [["Cu", "8f", 0.1764, 0.0078, 0.0269], ["O", "8f", 0.1754, 0.177, 0.7707], ["F", "4e", 0, 0.2657, 0.25]], "relaxed_in": "r²SCAN", "starting_structure": "a calculated one from the Alexandria database"}, "values": {"is_altermagnet": false, "largest_spin_moment_within_a_sphere_μB": 0.24, "best_other_order_less_best_altermagnet_meV_per_magnetic_atom": -3.7}, "ground_state": {"method": "r²SCAN", "program": "dft", "energy_above_hull_meV_per_atom": 89, "magnetic_order": "antiferromagnetic"}, "notes_on_the_results": {"notes": ["It isn't an altermagnet, since an inversion takes one spin's atoms to the other's, which makes the two spins' bands the same at every k-point. Of the orders that were searched, the best altermagnet lies within 4 meV per Cu of it, which is too close to rank. That compares the best order of each sort on the structure and k-points of the search's rougher runs, and so leaves out what each gains by relaxing."]}}